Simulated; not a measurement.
{"formula": "SrMn(AsO4)2", "space_group": "C2/m", "property": "magnetic ordering temperature, exchange couplings and magnons", "method": {"name": "r²SCAN+U (U = 1.7 eV on Mn) fit to collinear orders' energies, with a classical Monte Carlo", "program": "The DFT code and UppASD 6.0.2", "known_error": "On oxides and fluorides with a U it was mostly too low, and came within a quarter of the measured ordering temperature for 7 of 9 in our first test but only 1 of 11 in a second, where it gave 0.1 to 2 times the measured one, and it was far too high for a ferromagnetic iodide."}, "notes": ["These values belong to the calculated collinear order, which may well not be the real one, and another order would have others.", "The couplings are from the energies of collinear orders, with the relaxed crystal held. 10 runs were made, in cells of up to 24 atoms. The k-meshes have 30 to 45 points.", "The model leaves out anisotropy, which can hold a collinear order against a small gain.", "The Curie–Weiss temperature is much rougher than an ordering temperature, and can have the wrong sign where couplings compete.", "A coupling's neighbours are the number of such pairs that an atom of its first site has, on average.", "With the same couplings, quantum spins S would have mean-field and Curie–Weiss temperatures (S + 1)/S times as large as these classical ones.", "With a U the couplings and magnons may still be too strong. Classical spins order too low, which can hide that in the temperature.", "The remaining notes are on the crystal's structure and ground state.", "In our tests on oxides, the gap in r²SCAN with a U missed measured ones by 0.5 eV on average, and was about as often too wide as too narrow.", "r²SCAN+U can choose the wrong magnetic order, or give one to a crystal that really has none."], "caution": "Some of these results are doubtful; see the notes after them.", "values": {"neel_temperature_K": null, "mean_field_temperature_K": null, "curie_weiss_temperature_K": -26, "model_keeps_the_order": false, "magnon_bandwidth_meV": null, "mean_spins_with_what_they_induce_μB": {"Mn": 3.0}, "chief_couplings": [{"pair": "Mn–Mn", "distance_Å": 4.81, "neighbours": 4, "spins": "half opposed", "J_meV": -0.73}, {"pair": "Mn–Mn", "distance_Å": 5.35, "neighbours": 2, "spins": "opposed", "J_meV": -1.82}, {"pair": "Mn–Mn", "distance_Å": 7.37, "neighbours": 2, "spins": "opposed", "J_meV": -0.06}, {"pair": "Mn–Mn", "distance_Å": 8.58, "neighbours": 4, "spins": "half opposed", "J_meV": 0.0}, {"pair": "Mn–Mn", "distance_Å": 9.11, "neighbours": 4, "spins": "parallel", "J_meV": 0.0}]}, "structure": {"cell": {"a": 8.001, "b": 5.353, "c": 7.369, "beta": 93.81}, "sites": [["Sr", "2a", 0, 0, 0], ["Mn", "2c", 0, 0, 0.5], ["As", "4i", 0.3694, 0, 0.7036], ["O", "4i", 0.2325, 0, 0.5203], ["O", "4i", 0.3058, 0, 0.9128], ["O", "8j", 0.0046, 0.2423, 0.3104]], "relaxed_in": "r²SCAN+U (U = 1.7 eV on Mn)", "starting_structure": "a calculated one from the Alexandria database"}, "ground_state": {"method": "r²SCAN+U", "program": "dft", "energy_above_hull_meV_per_atom": 32, "magnetic_order": "antiferromagnetic"}, "notes_on_the_results": {"notes": ["They are fitted to E = −Σ J e·e over pairs of unit vectors, so a positive J favours parallel spins. There are 5 couplings, out to 9.1 Å, which take in those of longer bonds. The fit has no separate term for 3 bonds within that reach. They have as many terms as there are energies, so nothing tests the fit.", "All of one atom's couplings add up to: Mn +3.75 meV. In such a sum each counts as positive where it favours this order. In the model, parallel spins lie 5.2 meV per spin above this order, with the structure held.", "Cooled in UppASD, the model ends in a spiral or canted state, 0.15 meV per spin below this order. That gain is 7.3% of the cooled state's energy. In that state the Mn–Mn pairs at 4.81 Å that are parallel in this order have a mean cosine of −0.17, and the Mn–Mn pairs at 4.81 Å that are opposed in this order have a mean cosine of −0.25.", "In a classical Monte Carlo (UppASD) the cooled state orders at 4.6 K, against 15 K in mean field. Since that state isn't the collinear order that was calculated, neither of its temperatures is given as a value."]}, "run_times": {"this_property": ["r²SCAN+U single point, 6 runs (24 atoms, spin-polarised): from 11 s (36 k-points) to 17 s (45 k-points) on 16 vCPUs (AMD EPYC), summing to 78 s.", "r²SCAN+U single point, 4 runs (24 atoms, spin-polarised): from 19 s (30 k-points) to 21 s (32 k-points) on 4 vCPUs (AMD EPYC), summing to 81 s.", "UppASD, classical Heisenberg Monte Carlo temperature scan with the model's ground state (2 spins and 16 couplings per cell, supercells of some thousands of spins): 57 s on 16 vCPUs (Intel Xeon).", "Together these used 41 vCPU-minutes."]}}